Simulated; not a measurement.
{"formula": "K2MgSnO4", "space_group": "I-4", "property": "effective masses", "method": {"name": "r²SCAN without spin–orbit coupling or phonons, as the bare bands' conductivity masses, averaged over each edge's carriers at 300 K", "program": "The DFT code and BoltzTraP2 26.3.1", "known_error": "We have no test on bands as narrow as its holes', whose masses depend strongly on the functional, and whose real carriers often hop as small polarons, while in our tests the electrons' masses of 12 semiconductors were 8% off HSE06's."}, "notes": ["A carrier's mass is the harmonic mean over directions.", "The distance to the next band is the least at one k-point, among the states within 0.1 eV of the edge.", "Coordinates of k are in the reciprocal axes of the conventional cell.", "The remaining notes are on the crystal's structure and ground state.", "The gap in r²SCAN is typically 20 to 30% too narrow, by our tests."], "values": {"electron_mass_mₑ": 0.45, "electron_masses_by_direction_mₑ": {"in the ab plane": 0.47, "along c": 0.43}, "electron_density_of_states_mass_mₑ": 0.44, "effective_density_of_conduction_states_at_300_K_per_cm3": 7.4e+18, "conduction_bottom_at": "Γ", "distance_to_the_next_conduction_band_eV": 3.94, "hole_mass_mₑ": 10, "hole_masses_by_direction_mₑ": {"in the ab plane": 10, "along c": 11}, "hole_density_of_states_mass_mₑ": 22, "effective_density_of_valence_states_at_300_K_per_cm3": 2.7e+21, "valence_top_at": "near k = (0.2, 0.12, 0)", "distance_to_the_next_valence_band_eV": 0.0}, "structure": {"cell": {"a": 5.841, "c": 7.895}, "sites": [["K", "2a", 0, 0, 0], ["K", "2c", 0, 0.5, 0.25], ["Mg", "2b", 0, 0, 0.5], ["Sn", "2d", 0, 0.5, 0.75], ["O", "8g", 0.1465, 0.2542, 0.6204]], "relaxed_in": "r²SCAN", "starting_structure": "a calculated one, made by putting other elements into a structure from the Materials Project or the Crystallography Open Database and relaxing it with the learned potential PET-OMat"}, "ground_state": {"method": "r²SCAN", "program": "dft", "energy_above_hull_meV_per_atom": 48, "magnetic_order": "none"}, "notes_on_the_results": {"notes": ["The remaining notes are on the crystal's structure and ground state.", "The crystal's relaxation began in space group C2 with 8 atoms in the primitive cell, and ended within 0.03 Å of the higher symmetry of space group I-4."]}, "run_times": {"this_property": ["r²SCAN single point with band energies, 3 runs (8 atoms, 4×4×4 k-mesh): from 16 s (bands at 1 k-point) to 45 s (bands at 172 k-points) on 4 vCPUs (Intel Xeon), summing to 87 s.", "r²SCAN single point with band energies, 3 runs (8 atoms, 4×4×4 k-mesh): from 13 s (bands at 300 k-points) to 14 s (bands at 320 k-points) on 16 vCPUs, summing to 40 s.", "BoltzTraP2, band interpolation and Boltzmann transport (8 atoms, 7 bands, 549 irreducible k-points): 9 s on 4 vCPUs (AMD EPYC).", "Together these used 17 vCPU-minutes."]}}